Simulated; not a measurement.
{"layers_of": "C6H6", "formula": "C6H6", "series": "Only the coverage changes.", "abbreviations": {"C6H6": "benzene, C6H6"}, "face": "tetragonal MoSi₂(110)", "about": "Part of a network of reactions for the thermal atomic layer deposition of MoSi2 on itself. The slab was cut from the crystal at rev-vdW-DF2's lattice (a = 3.215, c = 7.867 Å), and is 6.8 Å thick, with its lowest 50% of atoms held and Mo and Si outermost. In rev-vdW-DF2 its surface energy is 8% above that of the lowest face that was tried, (112), at chemical potentials midway between those of the film's equilibria with its two neighbouring solids. In rev-vdW-DF2's tests of this slab with Cl, CO and an adatom, a finer k-mesh than the energies' moved an energy of adsorption by up to 0.005 eV (0.2%), a wider cell (where the site was the same) by 0.007 eV (0.3%), and more held layers by 0.04 eV (2.1%), where the percentages are of those energies' mean size. The film is taken to be this form of the crystal, though it may grow in another, or be amorphous.", "method": "Plane-wave PAW DFT in our DFT code. rev-vdW-DF2 made the structures and vibrations, from starts that learned potentials proposed, and r²SCAN+rVV10, optB88-vdW and RPBE are single points on those structures. optB88-vdW is close kin to rev-vdW-DF2, so their agreement shows little. RPBE has no dispersion, so it binds large fragments too weakly, to the slab and to each other. A star marks what is adsorbed. Energies are electronic, with no zero-point energy unless they say so. PET-MAD ran with D3 dispersion. The slab is Mo28Si56, with its lowest 42 atoms held, in a cell of 1.25 nm² by 25 Å, with a dipole correction. Its k-mesh is 2×2 shifted for structures and 3×3 for energies, which are extrapolated from a Gaussian smearing of 0.2 eV. Each energy had a search for lower electronic states. rev-vdW-DF2's also tested for a magnet, and the other methods have spin only where it found one. Each layer is the lowest that was found with every copy whole and touching the slab, and with no atom of the slab over about 1.8 Å from its site. It has to repeat with the cell, so an order that doesn't fit is missed. Copies may not come within bonding distance, of about 1.25 single bonds, except by metal, Si or B atoms, or as bare P. Nothing here tests a layer against breaking up, or against a compound of the film. The cell holds only a few copies, and some counts can't pack evenly in it. So where the binding jumps, and by how much, depends on the cell as well as on the ligand. ", "known_errors": ["Against 9 binding energies of H, O and small molecules on Ru, Rh and Ir, derived from measurements, the mean absolute error was 0.33 eV (29% of the mean size) in rev-vdW-DF2, 0.49 (43%) in r²SCAN+rVV10, 0.33 (29%) in optB88-vdW and 0.29 (25%) in RPBE. In rev-vdW-DF2, all of them were too strong. RPBE's error is mostly that of NH₃ and two alkanes, which it binds too weakly or not at all. In rev-vdW-DF2, 7 differences between them of over 0.2 eV (0.61 on average) were 25% off, and 100% had the right sign. So rev-vdW-DF2 missed our pass mark (0.2 eV and 25%, with differences under 50% off and 85% right in sign). Trends between faces are barely tested. No measured case had a halogen, a precursor or a large ligand, or was on Mo or a compound.", "Against the 7 densest layers seen in vacuum on Ru and Rh, the mean absolute error was 0.10 of a layer (17% of the mean size) in rev-vdW-DF2, 0.14 (23%) in r²SCAN+rVV10, 0.10 (17%) in optB88-vdW and 0.08 (14%) in RPBE. Ours end where one more molecule binds by under 30 kT, partly at assumed temperatures, and Cl's and Br's were 56% and 31% too dense in rev-vdW-DF2, though slow sticking may limit the measured ones. Against 2 measured falls of binding with coverage on Ru, the mean absolute error was 0.18 eV (41% of the mean size) in rev-vdW-DF2, 0.15 (34%) in r²SCAN+rVV10, 0.18 (40%) in optB88-vdW and 0.07 (16%) in RPBE. So rev-vdW-DF2 met our pass mark (20% in the layers, and 0.2 eV and 50% in the falls). No measured case was of a large ligand, or on Mo or a compound.", "For 42 random fragments and faces, a search twice as long from another seed differed by 0.010 eV a copy on average over 216 counts (4% of their mean change with coverage), and 0.24 at worst, where no atom of the slab had moved by over 0.8 Å. Where one had, it was 0.037 eV a copy on average over 69 counts (11% of their mean change with coverage), and 0.23 at worst.", "In 54 random cases with no spin in the narrower cells, VASP's r²SCAN+rVV10 gave the changes in a copy's mean energy with coverage within 0.011 eV of this program's on average (2.4% of their mean size), and 0.05 eV at worst."], "search": "At each count the learned potential PET-MAD began 64 to 96 relaxations, of ordered and random arrangements and of changes to the lowest. Another learned potential also ranked the lowest, with short anneals. DFT relaxed up to 5 of each count, and a lower one may exist.", "reaction": "C6H6(g) → C6H6*", "how_to_read": "A further copy's energy is the mean for those added since the row before. Structures have z from the clean slab's highest atom, and leave out H. Distances between copies leave out H.", "clean_face_in_rev-vdW-DF2": {"sides_Å": [[12.02, 0.0], [-6.0, 10.42]], "repeats_of_its_smallest_cell": 7, "work_function_eV": 4.45, "highest_atoms_Å": "Si -1.30 7.20 -2.26; Si -4.73 10.17 -2.26; Si 2.13 4.22 -2.26; Si 2.99 8.68 -2.26; Si 5.56 1.24 -2.26; Si 6.42 5.71 -2.26; Si 9.86 2.73 -2.26; Si 0.45 9.17 -2.26; Si 3.02 1.73 -2.26; Si 3.88 6.20 -2.26; Si 10.75 0.25 -2.26; Si 7.31 3.22 -2.26; Si -3.84 7.69 -2.26; Si -0.41 4.71 -2.26; Mo -2.14 9.67 -2.31; Mo 0.43 2.23 -2.31; Mo 1.29 6.70 -2.31; Mo 8.16 0.74 -2.31; Mo 4.72 3.72 -2.31; Mo 5.58 8.19 -2.31; Mo -3.00 5.21 -2.31; Si -0.90 9.43 0.00; Si 1.68 1.99 0.00; Si 2.54 6.45 0.00; Si 9.40 0.50 0.00; Si 5.97 3.48 0.00; Si 6.83 7.94 0.00; Si -1.76 4.97 0.00; Si 0.04 6.94 0.00; Si -3.39 9.92 0.00; Si 3.48 3.96 0.00; Si 4.34 8.43 0.00; Si 6.91 0.99 0.00; Si 7.77 5.45 0.00; Si -0.82 2.48 0.00; Mo -2.57 7.44 -0.11; Mo 0.00 0.00 -0.11; Mo 0.86 4.46 -0.11; Mo 1.72 8.93 -0.11; Mo 4.29 1.49 -0.11; Mo 5.15 5.95 -0.11; Mo 8.59 2.98 -0.11"}, "layers": [{"copies": 1, "per_nm²": 0.8, "each_further_copy_eV": {"rev-vdW-DF2": -0.77, "r²SCAN+rVV10": -0.81, "optB88-vdW": -0.82, "RPBE": 0.3, "range": "1.12 eV, 166% of their mean size (0.05 eV without RPBE)", "signs": "differ, but only by RPBE's"}, "in_rev-vdW-DF2": {"copies_by_their_bonds": {"no bond to the slab": 1}, "mean_bader_charge_e": -0.05, "work_function_eV": 4.06, "largest_move_of_a_slab_atom_Å": 0.07, "structure_Å": "C 4.40 5.99 2.72; C 3.51 4.96 3.07; C 3.98 3.69 3.41; C 5.36 3.44 3.40; C 6.26 4.44 3.07; C 5.79 5.73 2.72"}}, {"copies": 2, "per_nm²": 1.6, "each_further_copy_eV": {"rev-vdW-DF2": -0.73, "r²SCAN+rVV10": -0.77, "optB88-vdW": -0.82, "RPBE": 0.43, "range": "1.25 eV, 182% of their mean size (0.09 eV without RPBE)", "signs": "differ, but only by RPBE's"}, "mean_of_all_copies_eV": {"rev-vdW-DF2": -0.75, "r²SCAN+rVV10": -0.79, "optB88-vdW": -0.82, "RPBE": 0.37}, "in_rev-vdW-DF2": {"copies_by_their_bonds": {"no bond to the slab": 2}, "to_the_nearest_other_copy_Å": "3.83", "mean_bader_charge_e": -0.07, "work_function_eV": 3.84, "largest_move_of_a_slab_atom_Å": 0.07, "structure_Å": "C 8.86 0.55 3.45; C 9.63 1.65 3.09; C 9.01 2.87 2.75; C 7.61 2.96 2.78; C 6.84 1.84 3.15; C 7.46 0.64 3.47; C 1.98 6.80 3.46; C 0.58 6.91 3.44; C -0.20 5.81 3.09; C 0.41 4.59 2.75; C 1.81 4.48 2.77; C 2.59 5.59 3.14"}}, {"copies": 3, "per_nm²": 2.4, "each_further_copy_eV": {"rev-vdW-DF2": -0.62, "r²SCAN+rVV10": -0.66, "optB88-vdW": -0.76, "RPBE": 0.58, "range": "1.34 eV, 205% of their mean size (0.14 eV without RPBE)", "signs": "differ, but only by RPBE's"}, "mean_of_all_copies_eV": {"rev-vdW-DF2": -0.71, "r²SCAN+rVV10": -0.75, "optB88-vdW": -0.8, "RPBE": 0.44}, "in_rev-vdW-DF2": {"copies_by_their_bonds": {"no bond to the slab": 3}, "to_the_nearest_other_copy_Å": "3.89 to 3.98", "mean_bader_charge_e": -0.08, "work_function_eV": 3.72, "largest_move_of_a_slab_atom_Å": 0.06, "structure_Å": "C -5.46 10.39 2.75; C -4.83 9.19 3.14; C -5.58 8.09 3.52; C -6.98 8.16 3.53; C -7.62 9.34 3.16; C -6.87 10.46 2.76; C 6.37 0.22 3.40; C 7.03 1.44 3.59; C 6.35 2.64 3.40; C 5.01 2.63 3.02; C 4.34 1.42 2.81; C 5.03 0.21 3.01; C 1.45 6.66 3.61; C 0.04 6.68 3.61; C -0.66 5.56 3.19; C 0.03 4.41 2.76; C 1.43 4.40 2.76; C 2.14 5.54 3.19"}}, {"copies": 4, "per_nm²": 3.2, "each_further_copy_eV": {"rev-vdW-DF2": -0.55, "r²SCAN+rVV10": -0.63, "optB88-vdW": -0.69, "RPBE": 0.41, "range": "1.10 eV, 193% of their mean size (0.14 eV without RPBE)", "signs": "differ, but only by RPBE's"}, "mean_of_all_copies_eV": {"rev-vdW-DF2": -0.67, "r²SCAN+rVV10": -0.72, "optB88-vdW": -0.77, "RPBE": 0.43}, "in_rev-vdW-DF2": {"copies_by_their_bonds": {"no bond to the slab": 3, "H to 1 Mo": 1}, "bonds_to_the_slab_Å": {"H–Mo": "2.14"}, "to_the_nearest_other_copy_Å": "3.42 to 3.46", "mean_bader_charge_e": -0.06, "work_function_eV": 3.44, "largest_move_of_a_slab_atom_Å": 0.07, "structure_Å": "C 9.66 3.34 5.30; C 9.02 4.43 4.70; C 8.40 4.27 3.46; C 8.40 3.02 2.84; C 9.01 1.93 3.45; C 9.65 2.09 4.68; C 5.88 0.37 4.57; C 6.06 1.60 5.21; C 5.51 2.75 4.66; C 4.78 2.68 3.47; C 4.59 1.45 2.85; C 5.14 0.29 3.39; C -0.43 5.97 3.05; C 0.10 4.70 2.72; C 1.49 4.51 2.76; C 2.33 5.57 3.14; C 1.80 6.81 3.47; C 0.41 7.01 3.42; C 7.15 10.26 2.93; C 7.72 9.06 3.39; C 6.89 7.99 3.71; C 5.50 8.10 3.58; C 4.94 9.28 3.12; C 5.76 10.37 2.79"}}], "denser_layers": "With 5 copies PET-MAD's relaxations left no such layer: a copy rose out of contact with the slab (18 starts); two copies came within bonding distance (14 starts). DFT didn't try that count. So the last row is where the search ended, and a real layer may saturate before or after it.", "whether_the_methods_agree_on_further_copies": {"margin_eV": 0.05, "on_each_member's_sign": {"agree": 0, "disagree": 4}, "on_each_pair's_order": {"agree": 3, "disagree": 1, "too_close_to_tell": 2}}, "run_times": ["a search for a fragment's layers with the learned potential PET-MAD (168 atoms): 2,133 s on 16 vCPUs (AMD EPYC).", "anneals by molecular dynamics, and relaxations with a learned potential, and not DFT, 4 runs (96 to 132 atoms): 30 to 61 s each on one shared H100.", "relaxations with a learned potential, and not DFT, 4 runs (96 to 132 atoms): 1 to 2 s each on one shared H100.", "rev-vdW-DF2 relaxation of a slab in our DFT code, 19 runs (84 to 132 atoms): 23 to 957 s each on 16 vCPUs (AMD EPYC, Intel Xeon).", "rev-vdW-DF2 single point on a slab in our DFT code, with a search for lower electronic states, 6 runs (84 to 132 atoms): 23 to 886 s each on 16 vCPUs (AMD EPYC, Intel Xeon).", "r²SCAN+rVV10 single point on a slab in our DFT code, with a search for lower electronic states, 5 runs (84 to 132 atoms): 89 to 487 s each on 16 vCPUs (AMD EPYC, Intel Xeon).", "optB88-vdW single point on a slab in our DFT code, with a search for lower electronic states, 5 runs (84 to 132 atoms): 34 to 60 s each on 16 vCPUs (AMD EPYC).", "RPBE single point on a slab in our DFT code, with a search for lower electronic states, 5 runs (84 to 132 atoms): 37 to 110 s each on 16 vCPUs (AMD EPYC, Intel Xeon)."]}